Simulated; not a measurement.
{"title": "Ca dissolved in Mo₂C", "series": ["Ca in conducting carbides, on a metal's site", "Guests in Mo₂C, on the Mo site"], "method": "Plane-wave PAW DFT in our DFT code, in a neutral periodic cell of the ideal crystal, of fixed size, at 0 K, with no zero-point energy or spin–orbit coupling. The learned potential PET-OMat-S 1.0 proposed starting structures, and gives none of the values. r²SCAN relaxed them with quicker settings: a 2×2×2 k-mesh, a smearing of 0.2 eV, coarser grids, larger cores for a host's late metals, and plane waves that fade out around 390 eV. r²SCAN's energies are single points at those structures, on a 6×6×5 mesh (interpolated from a coarser one) with that cutoff at 450 eV and a search for lower electronic and magnetic states, and are extrapolated from a smearing of 0.1 eV to none. PBEsol, RPBE and optB86b-vdW gave single points on the coarse mesh, with spin only where r²SCAN has moments and with those structures stretched to each one's own lattice, and take r²SCAN's correction for the mesh.", "definitions": "A solution energy is that of putting one guest atom in the crystal, and is positive where that costs energy. The guest comes from face-centred cubic Ca. A removed host atom goes to a reservoir at either of two limits. Each is where the host meets that pure element (body-centred cubic Mo; diamond) or, if that comes first, where the other element's vacancies cost nothing. Each method has its own limits, which are named as in r²SCAN. These are outer bounds, which ignore antisites, the host's other compounds and any that the guest would form. A relaxation volume is by how much the defect would swell the crystal at a fixed shape (which the bulk modulus also assumes), from the cell's pressure. The strain energy is roughly what that swelling would take off the solution energy, and hasn't been taken off. A route's highest saddle includes the making of any vacancy, and so is its activation energy in equilibrium, along its easiest direction. Routes and sites that aren't listed aren't compared, and may be lower.", "known_errors": "These solution energies haven't been checked against measurements. In compounds, activation energies were on average 51% off the measured ones, and 9 of 10 were too high. That misses our mark for the values. In tests, a final mesh 1.6 times as dense moved 9 solution energies by 0.03 eV on average (0.9% of their size, and 0.06 eV at most). Cells of twice the size moved 15 solution energies by 0.05 eV on average (1.4% of their size, and 0.19 eV at most). VASP in our DFT code's place moved 9 solution energies by 0.01 eV on average (0.3% of their size, and 0.03 eV at most).", "host": {"name": "Mo₂C", "structure": "anti-α-PbO₂ type", "space_group": "Pbcn (60)", "r²SCAN lattice constants, Å": [4.725, 6.052, 5.209], "r²SCAN bulk modulus, GPa": 308, "supercell": "144 sites, at least 12.05 Å from their images", "formation energy, eV per atom": {"r²SCAN": -0.17, "PBEsol": -0.2, "RPBE": -0.18, "optB86b-vdW": -0.19}, "r²SCAN mean Bader charges, e": {"Mo": 0.8, "C": -1.61}, "r²SCAN chemical potentials, in eV from the pure elements'": {"Mo-rich": {"Mo": 0.0, "C": -0.51}, "C-rich": {"Mo": -0.25, "C": 0.0}}}, "sites": {"on the Mo site": {"solution energy, eV": {"against pure Mo": {"r²SCAN": 1.63, "PBEsol": 1.84, "RPBE": 1.9, "optB86b-vdW": 1.61}, "Mo-rich": {"r²SCAN": 1.63, "PBEsol": 1.84, "RPBE": 1.9, "optB86b-vdW": 1.61}, "C-rich": {"r²SCAN": 1.38, "PBEsol": 1.53, "RPBE": 1.63, "optB86b-vdW": 1.33}}, "agreement": "r²SCAN, PBEsol, RPBE and optB86b-vdW put its value against pure Mo from 1.61 to 1.90 eV, a spread of 18% of r²SCAN's value.", "in r²SCAN": {"guest's nearest atoms' distances, Å": {"C": [2.27, 2.28, 2.29], "Mo": [2.92, 2.94]}, "guest's Bader charge, e": 1.2, "guest's Bader volume, Å³": 10.4, "guest's moment, μB": 0.0, "relaxation volume, Å³": 7.3, "those distances in the perfect crystal, Å": {"C": [2.1, 2.1, 2.13]}, "guest's distance from the site, Å": 0.11, "largest move of a host atom, Å": 0.18, "strain energy of the fixed cell, eV": 0.03, "atoms around the guest (x y z from it, Å)": "C 1.17 -1.68 -0.99; C -1.38 -0.02 1.81; C -1.39 1.55 -0.95; Mo 2.27 -0.06 -1.84; Mo 2.35 1.55 0.85; Mo 2.35 -1.64 0.75; Mo -0.13 1.46 2.64; Mo -2.51 1.48 0.84; Mo -0.17 1.51 -2.66; Mo -2.50 -1.55 0.86; Mo -0.19 3.07 -0.02; Mo -0.09 -3.10 -0.04; Mo -0.21 -1.61 2.64; Mo -0.11 -1.61 -2.66; Mo -2.57 0.07 -1.82"}}}, "compared": {"Mo-rich": {"each route's highest saddle over the guest on its lowest site, eV": {"by Mo vacancies": {"r²SCAN": 4.89, "PBEsol": 5.49, "RPBE": 4.85, "optB86b-vdW": 5.21}}}, "C-rich": {"each route's highest saddle over the guest on its lowest site, eV": {"by Mo vacancies": {"r²SCAN": 4.64, "PBEsol": 5.18, "RPBE": 4.57, "optB86b-vdW": 4.93}}}}, "run_times": ["r²SCAN relaxation of the perfect supercell, in our DFT code (144 atoms): 133 s on 16 vCPUs (AMD EPYC).", "r²SCAN single points at the full cutoff, on the fine mesh with a search for lower electronic states, and on the coarse mesh, in our DFT code (144 atoms): 696 s on 32 vCPUs (AMD EPYC).", "single points in PBEsol, RPBE, optB86b-vdW, in our DFT code (144 atoms): 395 s on 8 vCPUs (AMD EPYC).", "relaxations of a reference crystal or molecule in each functional, in our DFT code, 8 runs (1 to 12 atoms): 5 to 66 s each on 8 vCPUs (AMD EPYC, Intel Xeon, Intel Xeon 6975P-C).", "a search for single sites' forms with the learned potential PET-OMat-S 1.0, which only proposes structures (144 atoms): 46 s on 4 vCPUs (Intel Xeon).", "r²SCAN relaxations of one site, in our DFT code (144 atoms): 183 s on 8 vCPUs (AMD EPYC 9755).", "r²SCAN single points at the full cutoff, on the fine mesh with a search for lower electronic states, and on the coarse mesh, in our DFT code (144 atoms): 42 s on one H100.", "single points in PBEsol, RPBE, optB86b-vdW, in our DFT code (144 atoms): 12 s on one H100."]}